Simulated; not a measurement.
{"formula": "CuAlSe2", "space_group": "I-42d", "property": "large polarons", "method": {"name": "r²SCAN, by Fröhlich's model and Feynman's solution of it, from the band masses, the Born charges and the vibrations at Γ", "program": "dft", "known_error": "In our tests on six simple semiconductors and halides, the electrons' coupling lay within 20% of the value that follows from measurements in five (listed by Devreese, arXiv:cond-mat/0004497) and was half of it in CuCl (whose measured phonon we took from memory), and holes, edges of d or f bands and compounds of Pb, Bi or Po weren't tested."}, "notes": ["Spin–orbit coupling is left out. Where an edge is made of the levels of Se, other than s levels, it can change that carrier's mass severalfold, and the other values change with the mass.", "Masses are in electron masses, at the polar phonons' energy from each band edge, and α is the Fröhlich coupling. The model leaves out short-range forces, which can trap a carrier whatever its α.", "The remaining notes are on the crystal's structure and ground state.", "r²SCAN puts Cu's and Ag's filled d levels too high, so such a compound's gap is typically 0.6 to 1.1 eV too narrow, and can close."], "structure": {"cell": {"a": 5.595, "c": 11.046}, "sites": [["Cu", "4a", 0, 0, 0], ["Al", "4b", 0, 0, 0.5], ["Se", "8d", 0.2526, 0.25, 0.125]], "relaxed_in": "r²SCAN", "starting_structure": "a measured one from the Crystallography Open Database"}, "values": {"electron_frohlich_coupling": 0.223, "electron_polaron_binding_meV": 9.2, "electron_polaron_mass_m_e": 0.16, "hole_frohlich_coupling": 0.489, "hole_polaron_binding_meV": 20, "hole_polaron_mass_m_e": 0.91, "mean_longitudinal_polar_phonon_meV": 41}, "ground_state": {"method": "r²SCAN", "program": "dft", "energy_above_hull_meV_per_atom": 0, "magnetic_order": "none"}, "notes_on_the_results": {"notes": ["ε∞ is 6.96 and ε₀ is 8.86, and 1/ε∞ − 1/ε₀, as a mean over directions, is 0.0308. The longitudinal polar modes that screen most lie between 24 and 48 meV.", "Electrons, at Γ: the conductivity mass is 0.16, and α uses ⟨√m⟩² = 0.15. Summed over the polar modes, α is 0.22, and with a mean phonon of 41 meV the length √(ħ/2mω) is 24.5 Å. The polaron is bound by 9.2 meV, and its mass is 0.16.", "Holes, at Γ: the conductivity mass is 0.82, and α uses ⟨√m⟩² = 0.75. Summed over the polar modes, α is 0.49, and with a mean phonon of 41 meV the length √(ħ/2mω) is 11.1 Å. The polaron is bound by 20.2 meV, and its mass is 0.91. With the band's anisotropy, the coupling adds to the polaron's mass, to first order, as α = 0.56 would in a round band. By direction and band, the masses run from about 0.24 to 1.1 or more, so one mass stands for them only roughly.", "Each band within 0.12 eV of an edge is calculated out to 0.4 Å⁻¹ from it, and interpolated smoothly between the calculated directions. The conductivity mass is from the carriers' mean squared speed in those bands, by Boltzmann's weights. Their kT is set to two fifths of the phonons' energy, so that a parabolic band's current would be carried at that energy.", "For the coupling and the range of masses, a band is taken as a parabola in each direction, which understates α and the polaron's mass where it flattens further out. Where it doesn't reach the phonons' energy, the parabola is fitted where it comes nearest to that, and is rough. In the coupling, a split-off band counts by its Boltzmann factor at 300 K, or is left out if it's over 0.04 eV away and flat in some direction. A polaron's mass is the conductivity mass times the factor that Feynman's whole solution gives for the ellipsoid that best fits its band."]}, "run_times": {"this_property": ["r²SCAN DFPT Γ-point phonons, permittivity and Born charges with their ground state (8 atoms, 5×5×5 k-mesh, 6×6×6 k-mesh for the field's response in a reduced basis): 4.8 min on 16 vCPUs (Intel Xeon).", "r²SCAN single point with band energies (8 atoms, 75 k-points, bands at 49 k-points): 9 s on 4 vCPUs (AMD EPYC).", "Together these used 77 vCPU-minutes."]}}